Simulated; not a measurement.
{"formula": "BaMnCoP2", "space_group": "I-4m2", "property": "band gap", "method": {"name": "HSE06, without phonons or spin–orbit coupling", "program": "dft", "known_error": "In our tests HSE06 and r²SCAN disagreed on which magnets are half-metals, as on Co₂MnSi and Co₂FeSi, and we have no test of one spin's gap against measurement."}, "notes": ["The run keeps the crystal's symmetry, so it could miss a gap that needs orbitals or charges to order.", "HSE06 exaggerates a metal's splitting of the spins, and can make a half-metal of one that really has no such gap, or no moments.", "The remaining notes are on the crystal's structure and ground state.", "r²SCAN puts the magnetic metals Cr, Fe and Co too low in energy beside many of their compounds, so one that has been made can seem unstable, most of all where that element is among its competing phases.", "r²SCAN can give a metal moments that are too large, or that the real one lacks, and can choose the wrong order."], "values": {"band_gap_eV": 0.0, "gap_of_one_spin_eV": 1.05}, "structure": {"cell": {"a": 3.879, "c": 12.797}, "sites": [["Ba", "2a", 0, 0, 0], ["Mn", "2c", 0, 0.5, 0.25], ["Co", "2d", 0, 0.5, 0.75], ["P", "4e", 0, 0, 0.3483]], "relaxed_in": "r²SCAN", "starting_structure": "a calculated one from the Open Quantum Materials Database"}, "ground_state": {"method": "r²SCAN", "program": "dft", "energy_above_hull_meV_per_atom": 68, "band_gap_eV": 0.0, "magnetic_order": "ferrimagnetic"}, "notes_on_the_results": {"notes": ["It is a half-metal in HSE06: the minority spin has a gap of 1.05 eV, with the Fermi level about 0.9 eV above the gap's lower edge.", "In r²SCAN it isn't a half-metal."]}, "run_times": {"this_property": ["HSE06 single point with band energies (5 atoms, 147 k-points, bands at 11 k-points, spin-polarised): 32 s on 16 vCPUs (AMD EPYC).", "HSE06 single point (5 atoms, 147 k-points, spin-polarised): 21 s on 16 vCPUs (AMD EPYC).", "Together these used 14 vCPU-minutes."]}}